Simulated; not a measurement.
{"formula": "Ca2Pt2Zn15", "space_group": "R-3m", "property": "relaxed structure and formation energy", "method": {"name": "r²SCAN", "program": "dft", "known_error": "On alloys and other crystals with few anions or none in our tests, it missed measured formation enthalpies by 0.05 eV per atom and volumes by 1.5% on average. Its competing phases and elements may have used any of our builds. Put on one zero, their energies agreed within 0.13 meV per atom in nine of ten, but about one magnetic run in fifty ended in another state."}, "notes": ["A learned potential took the relaxation's first steps, and DFT finished it. No distortion of lower symmetry was looked for, except any that an order of spins or orbitals brings, so the crystal may be unstable against one.", "The values with spin–orbit coupling rest on a further run, with no atom moved. All the others leave it out.", "The hull is built from a list of measured and predicted phases of these elements, in the same method. Most of those were relaxed by a learned potential and then loosely by DFT, which in a few left the potential's cell as it was.", "In our tests the cohesive energies of 22 transition metals missed by 0.4 eV per atom on average, and a compound carries its elements' errors in proportion.", "The states at the Fermi level are averaged over about 0.1 eV.", "A label such as Zn1 counts that element's sites, in the structure's order.", "The formation energy is relative to fcc Ca, fcc Pt and hcp Zn.", "Our list of phases has no other structure of this formula, so none was compared."], "values": {"formation_energy_eV_per_atom": -0.327, "energy_above_hull_meV_per_atom": 41, "cohesive_energy_eV_per_atom": 2.31, "band_gap_eV": 0.0, "states_at_fermi_level_per_eV_per_atom": 0.24, "unenhanced_sommerfeld_coefficient_mJ_per_K2_per_mol_of_atoms": 0.55, "density_g_per_cm3": 8.03, "volume_Å3_per_atom": 15.8, "magnetic_order": "none", "formation_energy_with_spin_orbit_eV_per_atom": -0.32, "band_gap_with_spin_orbit_eV": 0.0, "states_at_fermi_level_with_spin_orbit_per_eV_per_atom": 0.24, "dimensions_of_bonding": 3, "is_polar": false, "nearest_neighbours_Å": {"Zn–Zn": 2.54, "Pt–Zn": 2.68, "Ca–Pt": 2.96}, "neighbours": {"Ca": "1 Pt at 2.96 Å and 18 Zn at 3.21 to 3.44 Å", "Pt": "12 Zn (3 at 2.68, 3 at 2.75 and 6 at 2.94 Å), 1 Pt at 2.87 Å and 1 Ca at 2.96 Å", "Zn1": "8 Zn (4 at 2.54 and 4 at 2.60 Å), 2 Pt at 2.68 Å and 2 Ca at 3.41 Å [icosahedron]", "Zn2": "8 Zn at 2.54 to 2.75 Å, 2 Pt at 2.94 Å and 2 Ca at 3.21 Å [distorted icosahedron]", "Zn3": "8 Zn (4 at 2.60, 2 at 2.70 and 2 at 2.75 Å), 1 Pt at 2.75 Å and 3 Ca (1 at 3.21, 1 at 3.31 and 1 at 3.44 Å) [distorted icosahedron]"}, "lowest_mixture_of_other_formulas": [{"formula": "Ca4Zn51", "space_group": "R-3", "share_of_atoms": 0.638, "formation_energy_eV_per_atom": -0.196, "structure_is_from": "the Materials Project"}, {"formula": "CaPt2Zn4", "space_group": "P4_2/mnm", "share_of_atoms": 0.325, "formation_energy_eV_per_atom": -0.65, "structure_is_from": "Alexandria"}, {"formula": "CaPtZn", "space_group": "Pnma", "share_of_atoms": 0.037, "formation_energy_eV_per_atom": -0.862, "structure_is_by_analogy": true}], "energy_above_that_mixture_meV_per_atom": 41}, "structure": {"cell": {"a": 8.951, "c": 12.975}, "sites": [["Ca", "6c", 0, 0, 0.3385], ["Pt", "6c", 0, 0, 0.1105], ["Zn", "9d", 0.5, 0, 0.5], ["Zn", "18f", 0.2867, 0, 0], ["Zn", "18h", 0.1659, 0.8341, 0.486]], "relaxed_in": "r²SCAN", "before_relaxation": {"source": "a calculated one from the Alexandria database", "space_group": "R-3m", "cell": {"a": 9.048, "c": 13.214}, "sites": [["Ca", "6c", 0, 0, 0.3376], ["Pt", "6c", 0, 0, 0.1107], ["Zn", "9d", 0.5, 0, 0.5], ["Zn", "18f", 0.2874, 0, 0], ["Zn", "18h", 0.1659, 0.8341, 0.4839]]}}, "notes_on_the_results": {"notes": ["No lower state came from starting with parallel spins.", "Its electrons could fill whole bands, but these overlap the next by at least 1.37 eV."]}, "run_times": {"relaxation_and_ground_state": ["The learned potential PET-MAD, first guess at the structure, which DFT may not use (19 atoms): 10 s on 4 vCPUs (Intel Xeon).", "r²SCAN single point, 2 runs (19 atoms): 15 s (112 k-points, light settings) and 18 s (32 k-points, spin-polarised) on 4 vCPUs (Intel Xeon).", "r²SCAN single point, 3 runs (19 atoms): from 7 s (112 k-points, spin-polarised, light settings) to 21 s (400 k-points) on 16 vCPUs, summing to 41 s.", "r²SCAN relaxation (19 atoms, 175 k-points, 5 steps): 9 s on 16 vCPUs (AMD EPYC).", "r²SCAN single point with band energies (19 atoms, 175 k-points, bands at 98 k-points): 14 s on 16 vCPUs (AMD EPYC).", "r²SCAN single point with density of states (19 atoms, 80 k-points, 640-point k-mesh for the density of states): 11 s on 16 vCPUs (AMD EPYC).", "r²SCAN+SOC single point with density of states (19 atoms, 80 k-points, 640-point k-mesh for the density of states): 35 s on 16 vCPUs (AMD EPYC).", "Together these used 32 vCPU-minutes."]}}